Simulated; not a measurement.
{"molecule": "ZrCpH", "what": "The cross section and rate for the ionisation of (cyclopentadienyl)hydridozirconium by electrons, with its polarisability, in the gas", "formula": "C5H6Zr", "ligands": {"Cp": "cyclopentadienyl"}, "about": "Each species is calculated as one molecule in vacuum, in its lowest form found. Molecules are chosen to fill series, and some have never been made.", "series": ["The ions of MCpH, in the gas", "The ions of ZrHX, in the gas", "The ions of ZrCpX, in the gas", "The ions of ZrCp₂₋ₙHₙ, in the gas", "The ions of ZrCpHₙ, in the gas"], "method": {"structure": "The lowest form found of the neutral, a triplet, from starts that the learned potential OrbMol-v2 proposed. It was relaxed in ωB97X-D3(BJ), in PySCF.", "cross_section": "The binary-encounter-Bethe (BEB) model of Kim and Rudd (Phys. Rev. A 50, 3954), a formula with no fitted constant, on the binding and kinetic energies of Hartree–Fock orbitals from PySCF 2.15.1. Those are in def2-TZVP. The level with the largest share (99%) of the orbital that ωB97X-D3(BJ)'s ion lacks is moved to ωB97M-V's vertical ionisation energy, as is any that lies above that, and the others keep Hartree–Fock's energies, which are often too deep. The rates depend strongly on those levels, so they're rougher than the peak. It's the total over all the ions that a collision gives, but leaves out excitation followed by autoionisation. Orbitals of like energies are listed together. Atoms beyond Ne have that basis uncontracted, and SBKJC core potentials, after Huo and Kim (Chem. Phys. Lett. 319, 576). Ionisation from those cores is left out.", "on_G₀W₀'s_levels": "The same sum, on ωB97X-D3(BJ)'s orbitals in that basis, with their binding energies from PySCF's G₀W₀ (density-fitted, by analytic continuation), and with no level moved. Each estimates a band of the photoelectron spectrum, without spin–orbit coupling, though beyond about 20 eV a real band often breaks up into satellites. Levels that DFT puts deeper than 40 eV only keep DFT's energies, and are marked so. A level's make-up is Löwdin's, in the free atoms' orbitals. Each spin has levels of its own, which only roughly stand for the ion's multiplets.", "dipole_and_polarisability": "ωB97M-V without its VV10 term, in PySCF, with all electrons in x2c-TZVPPall and diffuse functions. The polarisability is the electronic part alone, from the dipole in small static fields."}, "checks_against_measurements": ["On 1 measured peak cross section of a transition metal's compound, BEB on Hartree–Fock's levels is off by 0.30 Å² (2.0%), but that is too few to judge. BEB on G₀W₀'s levels is off by 9.7%.", "The rates, and the cross sections away from the peak, aren't checked.", "On 23 measured first photoelectron bands of transition metals' compounds (mostly closed shells), G₀W₀ is off by a mean of 0.25 eV (2.6%) and at most 0.7 eV, which passes the limit of 5% that was set beforehand. Their deeper levels aren't checked.", "On 16 measured polarisabilities (of hydrides, halides, three metallocenes and OsO4), ωB97M-V is off by a mean of 0.31 Å³ (3.6%), which passes the limit of 6% that was set beforehand, as do its trends. It had no case like this one, so this counts as unchecked."], "vertical_ionisation_energy_eV": {"ωB97M-V": 6.05, "PBE0-D3(BJ)": 6.18, "r²SCAN-D4": 6.28, "B2GP-PLYP-D3(BJ)": 6.16, "CCSD(T)": 6.24}, "Hartree–Fock_orbitals_[binding_eV,kinetic_eV,electrons]": [[6.5, 21.7, 1, "moved to the ionisation energy"], [8.0, 36.5, 1], [9.5, 28.3, 3], [9.7, 28.9, 1], [9.8, 15.7, 1], [9.8, 20.3, 1], [14.7, 36.7, 4], [14.9, 25.9, 2], [15.5, 34.3, 4], [19.7, 26.1, 2], [20.6, 35.7, 4], [26.6, 41.4, 4], [32.1, 39.6, 2], [39.0, 40.8, 3], [41.1, 40.1, 3], [66.5, 27.7, 1], [68.1, 27.4, 1], [306.0, 435.9, 10]], "BEB_cross_section_Å²": {"8 eV": 0.552, "10 eV": 1.43, "12 eV": 3.03, "15 eV": 5.07, "20 eV": 8.48, "30 eV": 13.0, "50 eV": 16.2, "70 eV": 16.7, "100 eV": 15.9, "200 eV": 12.3, "500 eV": 7.12, "1000 eV": 4.29}, "its_peak": {"eV": 66, "Å²": 16.7}, "BEB_rate_coefficient_for_Maxwellian_electrons_m³_per_s": {"kT = 2 eV": {"value": 1.9e-15, "with_the_methods'_highest_and_lowest_ionisation_energies": [1.7e-15, 1.9e-15]}, "kT = 3 eV": {"value": 8.9e-15, "with_the_methods'_highest_and_lowest_ionisation_energies": [8.3e-15, 8.9e-15]}, "kT = 5 eV": {"value": 3.8e-14, "with_the_methods'_highest_and_lowest_ionisation_energies": [3.7e-14, 3.8e-14]}, "kT = 10 eV": {"value": 1.5e-13, "with_the_methods'_highest_and_lowest_ionisation_energies": [1.4e-13, 1.5e-13]}}, "on_G₀W₀'s_levels": {"G₀W₀_levels_[binding_eV,kinetic_eV,electrons,make-up]": [[6.2, 23.0, 1, "50% Zr 4d, 44% Zr 5s"], [6.6, 36.1, 1, "90% Zr 4d"], [9.1, 16.3, 1, "66% H 1s"], [9.2, 18.3, 1, "60% H 1s, 22% Zr 4d"], [9.4, 30.9, 2, "86% C 2p"], [9.6, 30.8, 2, "84% C 2p"], [13.5, 37.3, 4, "78% C 2p"], [13.8, 28.7, 2, "83% C 2p"], [14.0, 33.8, 3, "73% C 2p, 23% H 1s"], [14.2, 35.3, 1, "70% C 2p, 27% H 1s"], [17.9, 26.4, 2, "56% C 2p, 29% H 1s"], [18.4, 36.6, 4, "48% C 2p, 25% C 2s"], [22.9, 42.2, 4, "54% C 2s, 29% C 2p"], [27.2, 40.1, 2, "62% C 2s, 22% C 2p"], [35.3, 40.7, 3, "97% Zr 4p"], [36.4, 40.3, 3, "97% Zr 4p"], [59.8, 27.8, 2, "97% Zr 4s", "DFT's"], [280.0, 435.4, 10, "99% C 1s", "DFT's"]], "BEB_cross_section_Å²": {"8 eV": 0.676, "10 eV": 1.8, "12 eV": 3.5, "15 eV": 5.94, "20 eV": 9.81, "30 eV": 14.8, "50 eV": 18.3, "70 eV": 18.7, "100 eV": 17.7, "200 eV": 13.6, "500 eV": 7.84, "1000 eV": 4.71}, "its_peak": {"eV": 65, "Å²": 18.7}, "BEB_rate_coefficient_for_Maxwellian_electrons_m³_per_s": {"kT = 2 eV": 2.2e-15, "kT = 3 eV": 1e-14, "kT = 5 eV": 4.4e-14, "kT = 10 eV": 1.7e-13}, "agreement": "Its first level, at 6.22 eV, is 3% above ωB97M-V's vertical ionisation energy. Its peak is 12% above that on Hartree–Fock's levels, and its rate at kT = 3 eV is 16% above theirs."}, "in_ωB97M-V": {"dipole_moment_D": 2.71, "mean_polarisability_Å³": 18.0}, "atoms_in_ωB97X-D3(BJ)_Å": "Zr 0.000 0.000 0.000; C 1.294 1.993 0.627; C 1.271 1.215 1.809; C 1.980 0.022 1.567; C 2.449 0.048 0.233; C 2.029 1.272 -0.354; H 0.862 2.975 0.506; H 0.781 1.482 2.734; H 2.126 -0.781 2.275; H 3.049 -0.715 -0.242; H 2.276 1.620 -1.347; H -1.560 -0.732 -0.887", "run_times": ["ωB97X-D3(BJ) relaxations of a neutral species, with its vibrations, and its single points in four functionals and with spin–orbit coupling, and its ions at that structure, its Hartree–Fock orbitals and its dipole in small fields, in PySCF (12 atoms): 1,591 s on 8 vCPUs (AMD EPYC).", "ωB97X-D3(BJ) single points of a neutral and its cation, with the neutral's Hartree–Fock orbitals and G0W0 levels, in PySCF (12 atoms): 111 s on 4 vCPUs (Intel Xeon)."]}